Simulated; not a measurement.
{"formula": "Au2In3Ga", "space_group": "P-4m2", "property": "optical response and colour of a metal", "method": {"name": "r²SCAN", "program": "dft", "known_error": "In our tests on 21 metals, its reflectance near 633 nm missed the measured one by 4 percentage points in the median, but by 19 to 28 in copper, TiN and AuAl₂, and in an earlier test by 38 in VN."}, "notes": ["The spectrum is that of independent particles, without local fields or spin–orbit coupling. The free electrons' damping isn't calculated, but taken as 0.1 eV. The transitions between bands are smeared by 0.1 eV, and their lifetimes, which would smooth peaks and dips, are left out.", "A reflectance is a flat surface's at normal incidence, and the colour is that of its mirror reflection in daylight. They and ε are means over polarisations. The film is free-standing and has that mean ε, and the sunlight is AM1.5G. The sphere is far smaller than the wavelength, and a value for a range is a mean over photon energy. The dip is the lowest clear local minimum from 390 to 750 nm, and its place is only rough.", "r²SCAN puts the filled d bands of Au too high, so any transitions from them begin too low, in a true metal by some tenths of an eV.", "The lowest plasmon is taken as the first energy at which ε₁ rises through zero with an ε₂ under 2, or under 5 if that zero is sharp. The strongest peak of energy loss can lie far higher. Over 8 eV ε₁ often grazes zero, so the plasmon can be many eV wide, and another zero could have counted. Its energy hasn't been tested against measurement."], "values": {"unscreened_plasma_energy_of_free_electrons_eV": 7.18, "polarisation_of_plasmon_and_onset": "none, as they are those of the mean ε", "lowest_plasmon_eV": 10.55, "interband_onset_eV": null, "reflectance_percent": {"450 nm": 79, "550 nm": 72, "633 nm": 67, "650 nm": 66}, "permittivity_at_633_nm": {"ε1": -10, "ε2": 33}, "dip_in_reflectance": {"wavelength_nm": 720, "reflectance_percent": 60}, "interband_ε2": {"0.5 eV": 83, "0.75 eV": 47, "1 eV": 34, "1.25 eV": 23, "1.5 eV": 18, "2 eV": 31, "3 eV": 8.0, "5 eV": 3.6}, "plasmonic_quality_−ε1/ε2_at_633_nm": 0.32, "colour_CIELAB": {"L*": 88, "a*": -1, "b*": -5, "C*": 6}, "sunlight_absorbed_by_an_opaque_piece_percent": 24, "daylight_through_a_10_nm_film_percent": 13, "width_of_hyperbolic_range_eV": 0.0, "absorption_of_a_small_sphere_in_water_um2_per_um3": {"400 to 700 nm": 8.8, "700 to 1350 nm": 4.0}, "mean_interband_ε2_from_800_to_2500_nm": 37}, "structure": {"cell": {"a": 4.575, "c": 6.477}, "sites": [["Au", "2g", 0, 0.5, 0.2598], ["In", "1a", 0, 0, 0], ["In", "1b", 0.5, 0.5, 0], ["In", "1c", 0.5, 0.5, 0.5], ["Ga", "1d", 0, 0, 0.5]], "relaxed_in": "r²SCAN", "starting_structure": "a calculated one from the Open Quantum Materials Database"}, "ground_state": {"method": "r²SCAN", "program": "dft", "energy_above_hull_meV_per_atom": 23, "magnetic_order": "none"}, "notes_on_the_results": {"notes": ["With the transitions between bands, the lowest plasmon lies at 10.55 eV, where the mean ε₁ rises through zero and ε₂, with the free electrons' part, is 1.2.", "Up to 8 eV, the mean ε₂ of the transitions between bands has a local peak of 32 at 2.0 eV. It is already over 1 at 0.3 eV, the lowest energy that is looked at, so no onset is given. A clear window, in which it stays under 1 just above the plasmon, is looked for only where the plasmon lies under 5 eV.", "Between 0.5 and 5 eV, a small sphere of it in water absorbs with its most prominent peak at 1.67 eV, where its cross-section for each volume is 8.1 μm² per μm³ and ε is −7.2 + 21i for the polarisation that absorbs most. By 5 eV that cross-section has risen further, to 146. The sphere's plasmon needs ε₁ near −3.5 and a small ε₂."]}, "run_times": {"this_property": ["r²SCAN single point with independent-particle optics (6 atoms, 490 k-points, 245-point k-mesh for the optics, 86 bands, k·p interpolation between the k-points): 77 s on 4 vCPUs (AMD EPYC)."]}}